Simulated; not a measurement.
{"formula": "KNaPo", "space_group": "Pnma", "property": "relaxed structure and formation energy", "method": {"name": "r²SCAN+rVV10", "program": "our DFT code", "known_error": "On compounds with a large volume per atom in our tests, it missed measured formation enthalpies by 0.06 eV per atom and volumes by 1.7% on average."}, "notes": ["A learned potential took the relaxation's first steps, and DFT finished it. No distortion of lower symmetry was looked for, except any that an order of spins or orbitals brings, so the crystal may be unstable against one.", "The values with spin–orbit coupling rest on a further run, with no atom moved. All the others leave it out. In our tests on six compounds, our DFT code and VASP differed by 0.01 eV per atom on average in the coupling's effect on the formation energy.", "The hull is built from a list of measured and predicted phases of these elements, in the same method. Most of those were relaxed by a learned potential and then loosely by DFT, which in a few left the potential's cell as it was.", "Without spin–orbit coupling, which lowers free atoms of Tl, Pb, Bi and Po, the cohesive energy is too high.", "The density takes Po's mass number as 209.", "The formation energy is relative to bcc K, bcc Na and simple cubic Po.", "Nearly all the compounds of Po from which the hull is built are copies of like elements' compounds, so a missing competing phase is likelier than usual.", "Polonium has no stable isotope, so this crystal is radioactive.", "Without spin–orbit coupling, the gap in r²SCAN+rVV10 of a compound of Pb, Bi or Po can be far wider than the real one, as it is in PbTe and Bi₂Te₃.", "With spin–orbit coupling a gap in r²SCAN+rVV10 is usually too narrow, so it needn't be nearer the real one than the gap without."], "structure": {"cell": {"a": 8.675, "b": 5.227, "c": 9.408}, "sites": [["K", "4c", 0.0115, 0.25, 0.1895], ["Na", "4c", 0.1475, 0.25, 0.5742], ["Po", "4c", 0.2759, 0.25, 0.8949]], "relaxed_in": "r²SCAN+rVV10", "before_relaxation": {"source": "a guess, made by putting other elements into another crystal's structure, with its cell estimated from like compounds, by learned potentials and a fit to DFT's volumes", "space_group": "Pnma", "cell": {"a": 8.728, "b": 5.209, "c": 9.44}, "sites": [["K", "4c", 0.0114, 0.25, 0.1915], ["Na", "4c", 0.1466, 0.25, 0.5769], ["Po", "4c", 0.2763, 0.25, 0.8979]]}}, "values": {"formation_energy_eV_per_atom": -1.059, "energy_above_hull_meV_per_atom": 0, "cohesive_energy_eV_per_atom": 2.56, "band_gap_eV": 1.79, "gap_is_direct": true, "least_direct_gap_eV": 1.79, "density_g_per_cm3": 4.22, "volume_Å3_per_atom": 35.55, "magnetic_order": "none", "formation_energy_with_spin_orbit_eV_per_atom": -0.988, "band_gap_with_spin_orbit_eV": 1.18, "least_direct_gap_with_spin_orbit_eV": 1.18, "dimensions_of_bonding": 3, "is_polar": false, "nearest_neighbours_Å": {"Na–Po": 3.18, "K–Po": 3.6}, "neighbours": {"K": "5 Po (1 at 3.60, 2 at 3.70 and 2 at 3.74 Å), 6 Na at 3.70 to 4.09 Å and 4 K (2 at 4.43 and 2 at 4.48 Å) [1 more Po at 4.41 Å]", "Na": "4 Po (2 at 3.18, 1 at 3.22 and 1 at 3.24 Å), 6 K at 3.70 to 4.09 Å and 2 Na at 3.91 Å", "Po": "4 Na (2 at 3.18, 1 at 3.22 and 1 at 3.24 Å) and 5 K (1 at 3.60, 2 at 3.70 and 2 at 3.74 Å)"}, "lowest_mixture_of_other_formulas": [{"formula": "Na2Po", "space_group": "Fm-3m", "share_of_atoms": 0.5, "formation_energy_eV_per_atom": -0.943, "structure_is_by_analogy": true}, {"formula": "K2Po", "space_group": "Pnma", "share_of_atoms": 0.5, "formation_energy_eV_per_atom": -1.07, "structure_is_by_analogy": true}], "energy_above_that_mixture_meV_per_atom": -53}, "notes_on_the_results": {"notes": ["Another structure of this formula, one built by analogy with a form of CsNaTe, in space group P4/nmm, lies 11 meV per atom above the crystal.", "The relaxed crystal is itself among the listed phases, one built by analogy with a form of KNaTe.", "No moments survive from a start with parallel spins.", "The band gap is direct, at Γ."]}, "run_times": {"relaxation_and_ground_state": ["The learned potential PET-MAD, first guess at the structure, which DFT may not use (12 atoms): 11 s on 4 vCPUs (Intel Xeon).", "Our DFT code, r²SCAN+rVV10 single point, 2 runs (12 atoms): 42 s (16 k-points) and 89 s (24 k-points, spin-polarised) on 4 vCPUs (Intel Xeon).", "Our DFT code, r²SCAN+rVV10 relaxation (12 atoms, 24 k-points, 12 steps): 4.7 min on 4 vCPUs (Intel Xeon).", "Our DFT code, r²SCAN+rVV10 relaxation (12 atoms, 90 k-points, 2 steps): 39 s on 16 vCPUs (Intel Xeon).", "Our DFT code, r²SCAN+rVV10 single point with band energies (12 atoms, 24 k-points, bands at 35 k-points): 21 s on 16 vCPUs (Intel Xeon).", "Our DFT code, r²SCAN+rVV10 single point with band energies, 3 runs (12 atoms, 24 k-points): from 44 s (bands at 4 k-points) to 46 s (bands at 8 k-points) on 4 vCPUs (Intel Xeon), summing to 2.2 min.", "Our DFT code, r²SCAN+rVV10+SOC single point with band energies, 2 runs (12 atoms, 16 k-points): 53 s (bands at 10 k-points) and 7.3 min (with a search for the band edges over many further k-points) on 16 vCPUs (Intel Xeon).", "Together these used 3.1 vCPU-hours."]}}